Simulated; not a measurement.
{"formula": "Bi12GeO20", "space_group": "I23", "property": "the gap in a hybrid made for molecules, with unscreened exchange at long range", "method": {"name": "a long-range corrected hybrid, starting from the crystal as relaxed in r²SCAN", "program": "dft", "settings": {"hybrid": "LC-wPBE"}, "run_in": "LC-ωPBE", "as_run": ["The DFT code calculated the crystal as relaxed in r²SCAN, with no atom moved, in LC-ωPBE, which has no exact exchange at short range and 100% at long range, on PBE."], "in_general": "CAM-B3LYP (Yanai et al., 2004) and LC-ωPBE (Vydrov and Scuseria, 2006) lack a crystal's screening. Spin–orbit coupling and zero-point motion are left out. Allowing for those, in our tests CAM-B3LYP's gaps were 1 to 3 eV too wide in semiconductors and main-group oxides, and LC-ωPBE's 4 to 5, reaching 5 and 7 with partly filled d shells. CAM-B3LYP was within about 1 eV in alkali halides and alkaline-earth fluorides. The DFT code gives the levels and the moments. Our own scripts find the band edges, taking levels between the k-mesh's points from a like hybrid of shorter range.", "caveats": ["Spin–orbit coupling, which is left out, may narrow this gap. In our tests on 266 insulators with bismuth, pooled over methods from PBE and r²SCAN to hybrids and G₀W₀, it took 0.45 eV off the gap in the median, and up to 1.7."]}, "notes": ["The DFT code calculated the crystal as relaxed in r²SCAN, with no atom moved, in LC-ωPBE, which has no exact exchange at short range and 100% at long range, on PBE."], "structure": {"cell": {"a": 10.191}, "sites": [["Bi", "24f", 0.0165, 0.1762, 0.6813], ["Ge", "2a", 0, 0, 0], ["O", "8c", 0.1003, 0.1003, 0.1003], ["O", "8c", 0.3049, 0.3049, 0.3049], ["O", "24f", 0.0127, 0.3663, 0.2515]], "relaxed_in": "r²SCAN", "starting_structure": "a measured one from the Crystallography Open Database"}, "values": {"band_gap_by_LC-ωPBE_in_eV": 8.39}, "notes_on_the_results": {"notes": ["Band gap (LC-ωPBE): 8.39 eV, indirect, from Γ to H. The least direct gap is 8.81 eV, at a point near k = (0.6, 0, 0). Spin–orbit coupling, which is left out, may narrow this gap. In our tests on 266 insulators with bismuth, pooled over methods from PBE and r²SCAN to hybrids and G₀W₀, it took 0.45 eV off the gap in the median, and up to 1.7. r²SCAN's own gap is 2.94 eV, and its least direct gap is 3.28 eV. Here k is in the reciprocal axes of the conventional cell."]}, "run_times": {"this_calculation": ["LC-ωPBE single point (33 atoms, 3×3×3 k-mesh): 2.3 min on 16 vCPUs (AMD EPYC).", "The DFT code, double-range-separated hybrid single point with band energies (33 atoms, 3×3×3 k-mesh, bands at 4 k-points): 7.6 min on 16 vCPUs (Intel Xeon).", "Together these used 2.6 vCPU-hours."]}}